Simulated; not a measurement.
{"formula": "BaSi(PO4)2", "space_group": "C2/m", "property": "point defect", "of": {"defect": "As on Si's site"}, "method": {"name": "DD-RSH-CAM supercell at one k-point, with the atoms held where r²SCAN left them after a search in PBEsol, and corrected for its size", "program": "VASP 6.6.1, with our DFT code for the band gap and the permittivities, and pydefect 0.10.1 for the correction", "known_error": "Seventeen donors' levels were 0.19 eV from measured ones on average, but the six deeper than 0.1 eV were 0.4 off and the worst 1.7."}, "notes": ["Charges from +1 to −3 were calculated, in a supercell of 96 atoms whose images lie 10.5 Å apart. There, at one mean-value k-point, away from Γ, VASP relaxed 20 defect structures with PBEsol, and then, with r²SCAN, the best at each charge that the defect held. A relaxation stops, often at its first step in the second functional, once it is predicted to gain under 4 meV more in the first or 8 meV in the second, and that gain is counted. One that runs out of steps may have up to 50 meV left. The size correction (after Kumagai and Oba) uses a static permittivity of 7.1 to 9.3 by axis.", "Only the nearest neighbours are listed, so longer bonds may be left out.", "The remaining notes are on the crystal's structure and ground state.", "The gap in r²SCAN is typically 20 to 30% too narrow, by our tests."], "caution": "Some of these results are doubtful; see the notes after them.", "structure": {"cell": {"a": 7.902, "b": 4.974, "c": 7.658, "beta": 94.73}, "sites": [["Ba", "2a", 0, 0, 0], ["Si", "2c", 0, 0, 0.5], ["P", "4i", 0.3658, 0, 0.6909], ["O", "4i", 0.2171, 0, 0.5524], ["O", "4i", 0.3203, 0, 0.8793], ["O", "8j", 0.0233, 0.2478, 0.3348]], "relaxed_in": "r²SCAN", "starting_structure": "a calculated one from the Open Quantum Materials Database"}, "values": {"host_band_gap_eV": 9.9, "stable_charges": [1, -1, -2, -3], "transition_levels": [{"charges": "+1/-1", "above_valence_band_eV": 5.61, "below_conduction_band_eV": 4.29}, {"charges": "-1/-2", "above_valence_band_eV": 7.73, "below_conduction_band_eV": 2.17}, {"charges": "-2/-3", "above_valence_band_eV": 7.76, "below_conduction_band_eV": 2.14}]}, "ground_state": {"method": "r²SCAN", "program": "our DFT code", "energy_above_hull_meV_per_atom": 0, "magnetic_order": "none"}, "notes_on_the_results": {"notes": ["VASP then ran DD-RSH-CAM on six of the defect's structures and on the perfect cell, with the atoms held. Those are the states that were stable in r²SCAN or might become so, and the hybrid hasn't tested any other charge. The valence-band top is the perfect cell's highest level, moved by r²SCAN's step from its k-point to the true top, and the gap of 9.9 eV is DD-RSH-CAM's by our DFT code. DD-RSH-CAM's share of exact exchange falls from 100% at short range to 37% at long range, which is the inverse of the crystal's electronic permittivity, and is half way between at 0.3 Å.", "As the Fermi level rises through the gap, the defect's charge goes from +1 to −1, then −2, then −3. (+1/−1) lies 5.61 eV above the valence-band top and 4.29 eV below the conduction-band bottom. It takes more than one electron at once (negative U), and there the charge 0 lies 0.44 eV higher. (−1/−2) lies 7.73 eV above the valence-band top and 2.17 eV below the conduction-band bottom. (−2/−3) lies 7.76 eV above the valence-band top and 2.14 eV below the conduction-band bottom.", "Counting from the valence-band top, the study from r²SCAN's energies, in HSE06's gap of 7.4 eV, has (+1/0) at 3.57 eV; (0/−1) at 3.73 eV; (−1/−2) at 6.07 eV; (−2/−3) at 6.12 eV. That puts (+1/0) 3.83 eV, (0/−1) 3.66 eV, (−1/−2) 1.32 eV and (−2/−3) 1.28 eV below HSE06's conduction-band bottom. That study's energy at a charge of 0 isn't plain r²SCAN's, whose self-interaction tends to spread a carrier. The trapped hole's energy is taken from its orbital, as calculated in the same structure without that carrier.", "At a charge of +1, it has 6 O at 1.78 to 1.82 Å, where Si had 6 O at 1.73 to 1.79 Å. At a charge of −1, it has 6 O at 1.97 to 2.22 Å, where Si had 6 O at 1.73 to 1.79 Å. At a charge of −2, with one unpaired electron and 73% of the atoms' spin on one As, it has 4 O at 1.99 to 2.14 Å, where Si had 6 O at 1.73 to 1.79 Å (of which 2 O are now 2.62 to 3.26 Å away), and lies 0.4 Å off the site, and 2 O atoms have moved 1.9 to 2.0 Å away from the defect's site. At a charge of −3, it has 4 O at 2.06 to 2.20 Å, where Si had 6 O at 1.73 to 1.79 Å (of which 2 O are now 3.70 Å away), and 4 O atoms have moved 2.0 Å away from the defect's site.", "At a charge of −3, DD-RSH-CAM leaves a force of 1.3 eV/Å, net of any in the perfect cell, on an atom, so that state might gain up to some tenths of an eV by relaxing. With self-interaction taken out, the study in r²SCAN traps a hole 3.73 eV from the valence-band top, at a charge of 0. Methods can differ by half an eV or more on such a carrier, even on one structure.", "At a charge of −3 at least one starting structure didn't settle, or rearranged the whole cell, and is left out.", "The charge −2 is stable by only 0.01 eV, which is within this method's error, so it may not be stable at all. In our tests on nine oxides of Zn, Cd or main-group metals, DD-RSH-CAM's gap was always wider than the measured one, by 0.7 eV on average. So this gap may be too wide, and levels may lie nearer one edge or both than is given."]}, "run_times": {"this_property": ["Our DFT code, r²SCAN DFPT permittivity and Born charges with their ground state (12 atoms, 64 k-points, further k-points of its own for the field's response): 9 s on 16 vCPUs (AMD EPYC).", "Our DFT code, RPA@r²SCAN dielectric matrix at one q-point with its ground state (12 atoms, 3 k-points, 1,346 empty bands, 150 eV screening cutoff): 17 s on 16 vCPUs (AMD EPYC).", "Our DFT code, DD-RSH-CAM single point (12 atoms, 36 k-points): 27 s on 16 vCPUs (AMD EPYC).", "Our DFT code, DD-RSH-CAM's screened stand-in single point with band energies (12 atoms, 36 k-points, bands at 2 k-points): 41 s on 16 vCPUs (AMD EPYC).", "Our DFT code, r²SCAN single point (12 atoms, 64 k-points): 7 s on 4 vCPUs (AMD EPYC).", "Our DFT code, HSE06 single point with band energies (12 atoms, 36 k-points, bands at 2 k-points): 30 s on 16 vCPUs (AMD EPYC).", "Our DFT code, r²SCAN single point with band energies (12 atoms, 147 k-points, bands at 4 k-points): 12 s on 4 vCPUs (AMD EPYC).", "Our DFT code, r²SCAN DFPT Γ-point phonons, permittivity and Born charges with their ground state (12 atoms, 64 k-points, further k-points of its own for the field's response): 18 s on 16 vCPUs (AMD EPYC).", "pydefect, finite-size charge corrections, 33 runs: 2 to 4 s each on 4 vCPUs (AMD EPYC), summing to 90 s.", "Its runs, timed or not, include those on the perfect crystal, and the semilocal search for the defect's structures."]}}